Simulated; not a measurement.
{"formula": "Sr2YPt4Sn3", "space_group": "P-4m2", "property": "relaxed structure and formation energy", "method": {"name": "r²SCAN", "program": "our DFT code", "known_error": "On alloys and other crystals with few anions or none in our tests, it missed measured formation enthalpies by 0.05 eV per atom and volumes by 1.5% on average. Its competing phases and elements may have used any of our builds. Put on one zero, their energies agreed within 0.13 meV per atom in nine of ten, but about one magnetic run in fifty ended in another state."}, "notes": ["A learned potential took the relaxation's first steps, and DFT finished it. No distortion of lower symmetry was looked for, except any that an order of spins or orbitals brings, so the crystal may be unstable against one.", "The values with spin–orbit coupling rest on a further run, with no atom moved. All the others leave it out. In our tests on six compounds, our DFT code and VASP differed by 0.01 eV per atom on average in the coupling's effect on the formation energy.", "The hull is built from a list of measured and predicted phases of these elements, in the same method. Most of those were relaxed by a learned potential and then loosely by DFT, which in a few left the potential's cell as it was.", "In our tests the cohesive energies of 22 transition metals missed by 0.4 eV per atom on average, and a compound carries its elements' errors in proportion.", "The states at the Fermi level are averaged over about 0.1 eV.", "A label such as Pt1 counts that element's sites, in the structure's order.", "Our list of phases has no other structure of this formula, so none was compared.", "r²SCAN puts grey tin, the reference for Sn, about 0.1 eV per atom too far below white tin, the metal (against the real difference in Mehl et al., arXiv:2010.07168). So a metal's formation energy can be about 0.1 eV too high for each Sn atom, as our fit to measured intermetallics also finds, with a wide scatter. That changes its energy above the hull only where elemental Sn is a competing phase."], "values": {"formation_energy_eV_per_atom": -0.941, "energy_above_hull_meV_per_atom": 55, "cohesive_energy_eV_per_atom": 4.96, "band_gap_eV": 0.0, "states_at_fermi_level_per_eV_per_atom": 0.42, "unenhanced_sommerfeld_coefficient_mJ_per_K2_per_mol_of_atoms": 0.99, "density_g_per_cm3": 9.71, "volume_Å3_per_atom": 23.95, "magnetic_order": "none", "formation_energy_with_spin_orbit_eV_per_atom": -0.909, "band_gap_with_spin_orbit_eV": 0.0, "states_at_fermi_level_with_spin_orbit_per_eV_per_atom": 0.44, "dimensions_of_bonding": 3, "is_polar": false, "nearest_neighbours_Å": {"Pt–Sn": 2.63, "Y–Pt": 2.81, "Sr–Pt": 3.45}, "neighbours": {"Sr": "8 Pt (4 at 3.45 and 4 at 3.58 Å), 7 Sn (4 at 3.50, 2 at 3.80 and 1 at 3.88 Å) and 2 Y at 3.80 Å", "Y": "4 Pt at 2.81 Å, 4 Sn at 3.28 Å and 4 Sr at 3.80 Å [distorted cuboctahedron]", "Pt1 and Pt2": "4 Sn at 2.68 Å, 4 Pt at 3.28 Å and 4 Sr at 3.45 Å", "Pt3": "3 Sn (1 at 2.63 and 2 at 2.81 Å), 2 Y at 2.81 Å and 4 Sr at 3.58 Å", "Sn1": "4 Pt at 2.81 Å, 4 Y at 3.28 Å and 4 Sr at 3.80 Å [distorted cuboctahedron]", "Sn2": "5 Pt (1 at 2.63 and 4 at 2.68 Å) and 4 Sr at 3.50 Å [1 more Sr at 3.88 Å]"}, "lowest_mixture_of_other_formulas": [{"formula": "SrPtSn", "space_group": "Pnma", "share_of_atoms": 0.45, "formation_energy_eV_per_atom": -0.934, "structure_is_from": "the Materials Project"}, {"formula": "SrPt2Sn2", "space_group": "P2_1/m", "share_of_atoms": 0.25, "formation_energy_eV_per_atom": -0.862, "structure_is_from": "OQMD"}, {"formula": "YPt2", "space_group": "Cmcm", "share_of_atoms": 0.15, "formation_energy_eV_per_atom": -1.216, "structure_is_from": "our own calculations"}, {"formula": "YPtSn", "space_group": "P-62m", "share_of_atoms": 0.15, "formation_energy_eV_per_atom": -1.183, "structure_is_by_analogy": true}], "energy_above_that_mixture_meV_per_atom": 55}, "structure": {"cell": {"a": 4.645, "c": 11.096}, "sites": [["Sr", "2g", 0, 0.5, 0.2706], ["Y", "1a", 0, 0, 0], ["Pt", "1c", 0.5, 0.5, 0.5], ["Pt", "1d", 0, 0, 0.5], ["Pt", "2g", 0, 0.5, 0.8571], ["Sn", "1b", 0.5, 0.5, 0], ["Sn", "2g", 0, 0.5, 0.6203]], "relaxed_in": "r²SCAN", "before_relaxation": {"source": "a calculated one from the Alexandria database", "space_group": "P-4m2", "cell": {"a": 4.673, "c": 11.191}, "sites": [["Sr", "2g", 0, 0.5, 0.271], ["Y", "1a", 0, 0, 0], ["Pt", "1c", 0.5, 0.5, 0.5], ["Pt", "1d", 0, 0, 0.5], ["Pt", "2g", 0, 0.5, 0.8571], ["Sn", "1b", 0.5, 0.5, 0], ["Sn", "2g", 0, 0.5, 0.6205]]}}, "notes_on_the_results": {"notes": ["The formation energy is relative to fcc Sr (ferromagnetic in r²SCAN, unlike the real metal; the moments lower that metal by about 8 meV per Sr atom), hcp Y (ferromagnetic in r²SCAN, unlike the real metal; the moments lower that metal by about 40 meV per Y atom), fcc Pt and grey Sn.", "The YPt₂ in the mixture lies 45 meV per atom below a measured form, which is in space group Fd-3m (COD 2310882).", "No lower state came from starting with parallel or opposed spins."]}, "run_times": {"relaxation_and_ground_state": ["The learned potential PET-MAD, first guess at the structure, which DFT may not use (10 atoms): 11 s on 4 vCPUs (AMD EPYC).", "Our DFT code, r²SCAN single point, 8 runs: from 18 s (10 atoms, 36 k-points, spin-polarised) to 63 s (20 atoms, 64 k-points, spin-polarised, light settings) on 4 vCPUs (AMD EPYC), summing to 4.4 min.", "Our DFT code, r²SCAN single point, 2 runs (20 atoms, 64 k-points, spin-polarised, light settings): 17 to 27 s each on 16 vCPUs (AMD EPYC).", "Our DFT code, r²SCAN relaxation (10 atoms, 192 k-points, 5 steps): 15 s on 16 vCPUs (AMD EPYC).", "Our DFT code, r²SCAN single point with band energies (10 atoms, 196 k-points, bands at 93 k-points): 15 s on 16 vCPUs (AMD EPYC).", "Our DFT code, r²SCAN single point with density of states (10 atoms, 147 k-points, 1,176-point k-mesh for the density of states): 17 s on 16 vCPUs (AMD EPYC).", "Our DFT code, r²SCAN+SOC single point with density of states (10 atoms, 147 k-points, 1,176-point k-mesh for the density of states): 57 s on 16 vCPUs (AMD EPYC).", "Together these used 58 vCPU-minutes."]}}